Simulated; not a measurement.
{"formula": "K3Sc(PO4)2", "space_group": "P-3", "property": "electric field gradients and quadrupole couplings", "method": {"name": "r²SCAN", "program": "dft", "known_error": "In our tests on 74 crystals, 83 quadrupole couplings of various elements lay typically 10% from the measured ones, and within 25% four times in five, though small ones can be far off."}, "notes": ["The gradients are for atoms at rest. Vzz is the tensor's principal value of largest size. A coupling is the size of eQVzz/h, for the isotope's tabulated quadrupole moment Q (Stone, IAEA, INDC(NDS)-0833, 2021). A site's number counts its element's sites in the structure's order.", "The remaining notes are on the crystal's structure and ground state.", "The gap in r²SCAN is typically 20 to 30% too narrow, by our tests."], "structure": {"cell": {"a": 9.456, "c": 7.57}, "sites": [["K", "1a", 0, 0, 0], ["K", "2d", "1/3", "2/3", 0.0074], ["K", "6g", 0.0018, 0.3345, 0.2561], ["Sc", "1b", 0, 0, 0.5], ["Sc", "2d", "1/3", "2/3", 0.5321], ["P", "6g", 0.0119, 0.672, 0.273], ["O", "6g", 0.0069, 0.1832, 0.6603], ["O", "6g", 0.0657, 0.6996, 0.082], ["O", "6g", 0.1444, 0.6624, 0.3861], ["O", "6g", 0.1535, 0.4878, 0.7017]], "relaxed_in": "r²SCAN", "starting_structure": "a measured one from the Crystallography Open Database"}, "values": {"sites": {"K1": {"Vzz_1e21_V_per_m2": -0.65, "asymmetry": 0.0, "isotope": "39K", "quadrupole_coupling_size_MHz": 0.952, "highest_NQR_line_MHz": 0.476}, "K2": {"Vzz_1e21_V_per_m2": 1.22, "asymmetry": 0.0, "isotope": "39K", "quadrupole_coupling_size_MHz": 1.78, "highest_NQR_line_MHz": 0.892}, "K3": {"Vzz_1e21_V_per_m2": 0.73, "asymmetry": 0.4, "isotope": "39K", "quadrupole_coupling_size_MHz": 1.06, "highest_NQR_line_MHz": 0.543}, "Sc1": {"Vzz_1e21_V_per_m2": 0.97, "asymmetry": 0.0, "Vzz_axis": "along c", "isotope": "45Sc", "quadrupole_coupling_size_MHz": 5.18, "highest_NQR_line_MHz": 1.11}, "Sc2": {"Vzz_1e21_V_per_m2": 1.39, "asymmetry": 0.0, "Vzz_axis": "along c", "isotope": "45Sc", "quadrupole_coupling_size_MHz": 7.41, "highest_NQR_line_MHz": 1.59}, "P": {"Vzz_1e21_V_per_m2": -2.7, "asymmetry": 0.22}, "O1": {"Vzz_1e21_V_per_m2": 8.96, "asymmetry": 0.05, "isotope": "17O", "quadrupole_coupling_size_MHz": 5.55, "highest_NQR_line_MHz": 1.66}, "O2": {"Vzz_1e21_V_per_m2": 7.66, "asymmetry": 0.1, "isotope": "17O", "quadrupole_coupling_size_MHz": 4.74, "highest_NQR_line_MHz": 1.42}, "O3": {"Vzz_1e21_V_per_m2": 9.06, "asymmetry": 0.07, "isotope": "17O", "quadrupole_coupling_size_MHz": 5.61, "highest_NQR_line_MHz": 1.68}, "O4": {"Vzz_1e21_V_per_m2": 9.22, "asymmetry": 0.02, "isotope": "17O", "quadrupole_coupling_size_MHz": 5.71, "highest_NQR_line_MHz": 1.71}}}, "ground_state": {"method": "r²SCAN", "program": "dft", "energy_above_hull_meV_per_atom": 0, "magnetic_order": "none"}, "run_times": {"this_property": ["r²SCAN single point with electric field gradients (42 atoms, 80 k-points): 13 s on 16 vCPUs (AMD EPYC)."]}}